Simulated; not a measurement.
{"formula": "Rh2Te2IBr", "space_group": "Cm", "property": "relaxed structure and formation energy", "method": {"name": "r²SCAN+rVV10", "program": "our DFT code", "known_error": "On layered crystals in our tests, it missed measured formation enthalpies by 0.08 eV per atom and volumes by 1.9% on average. Its competing phases and elements may have used any of our builds. Put on one zero, their energies agreed within 0.13 meV per atom in nine of ten, but about one magnetic run in fifty ended in another state."}, "notes": ["A learned potential took the relaxation's first steps, and DFT finished it. No distortion of lower symmetry was looked for, except any that an order of spins or orbitals brings, so the crystal may be unstable against one.", "The values with spin–orbit coupling rest on a further run, with no atom moved. All the others leave it out. In our tests on six compounds, our DFT code and VASP differed by 0.01 eV per atom on average in the coupling's effect on the formation energy.", "The hull is built from a list of measured and predicted phases of these elements, in the same method. Most of those were relaxed by a learned potential and then loosely by DFT, which in a few left the potential's cell as it was.", "In our tests the cohesive energies of 22 transition metals missed by 0.4 eV per atom on average, and a compound carries its elements' errors in proportion.", "A label such as Rh1 counts that element's sites, in the structure's order.", "Our list of phases has no other structure of this formula, so none was compared.", "With spin–orbit coupling a gap in r²SCAN+rVV10 is usually too narrow, so it needn't be nearer the real one than the gap without."], "caution": "Some of these results are doubtful; see the notes after them.", "structure": {"cell": {"a": 14.212, "b": 3.803, "c": 6.88, "beta": 121.04}, "sites": [["Rh", "2a", 0, 0, 0], ["Rh", "2a", 0.5003, 0, 0.4924], ["Te", "2a", 0.1064, 0, 0.4357], ["Te", "2a", 0.3904, 0, 0.051], ["I", "2a", 0.6288, 0, 0.9579], ["Br", "2a", 0.8819, 0, 0.5456]], "relaxed_in": "r²SCAN+rVV10", "before_relaxation": {"source": "a calculated one from the Open Quantum Materials Database", "space_group": "Cm", "cell": {"a": 14.784, "b": 3.85, "c": 6.952, "beta": 118.04}, "sites": [["Rh", "2a", 0, 0, 0], ["Rh", "2a", 0.4997, 0, 0.4918], ["Te", "2a", 0.0981, 0, 0.4218], ["Te", "2a", 0.3982, 0, 0.0653], ["I", "2a", 0.62, 0, 0.9403], ["Br", "2a", 0.8895, 0, 0.5584]]}}, "values": {"formation_energy_eV_per_atom": -0.473, "energy_above_hull_meV_per_atom": 9, "cohesive_energy_eV_per_atom": 3.74, "band_gap_eV": 0.64, "gap_is_direct": false, "least_direct_gap_eV": 0.67, "density_g_per_cm3": 6.96, "volume_Å3_per_atom": 26.55, "magnetic_order": "none", "formation_energy_with_spin_orbit_eV_per_atom": -0.462, "band_gap_with_spin_orbit_eV": 0.53, "least_direct_gap_with_spin_orbit_eV": 0.57, "dimensions_of_bonding": 2, "is_polar": true, "nearest_neighbours_Å": {"Rh–Te": 2.57, "Rh–Br": 2.68, "Rh–I": 2.75}, "neighbours": {"Rh1": "3 Te (1 at 2.57 and 2 at 2.59 Å), 1 Br at 2.68 Å and 2 I at 2.76 Å [RhTe₃BrI₂ octahedron, angles 83 to 96°]", "Rh2": "3 Te (2 at 2.58 and 1 at 2.60 Å), 2 Br at 2.69 Å and 1 I at 2.75 Å [RhTe₃Br₂I octahedron, angles 83 to 97°]", "Te1": "3 Rh (1 at 2.57 and 2 at 2.58 Å)", "Te2": "3 Rh (2 at 2.59 and 1 at 2.60 Å)", "I": "3 Rh (1 at 2.75 and 2 at 2.76 Å)", "Br": "3 Rh (1 at 2.68 and 2 at 2.69 Å)"}, "shortest_distances_of_other_pairs_Å": {"Rh–Rh": 3.8}, "lowest_mixture_of_other_formulas": [{"formula": "RhTeBr", "space_group": "C2/m", "share_of_atoms": 0.5, "formation_energy_eV_per_atom": -0.538, "structure_is_by_analogy": true}, {"formula": "RhTeI", "space_group": "F-43m", "share_of_atoms": 0.5, "formation_energy_eV_per_atom": -0.427, "structure_is_from": "our own calculations"}], "energy_above_that_mixture_meV_per_atom": 9}, "notes_on_the_results": {"notes": ["With a gap as narrow as this crystal's, r²SCAN+rVV10 can put the wrong valley lowest, as it does in Ge.", "Through its 3 Te, 2 I and 1 Br, Rh1 shares edges with 6 Rh. Through its 3 Te, 1 I and 2 Br, Rh2 shares edges with 6 Rh.", "The strongest bonds, judged by their lengths, form layers, and the shortest contact between those is I–Br at 3.78 Å.", "The formation energy is relative to fcc Rh, trigonal Te, solid I₂ and solid Br₂.", "No moments survive from a start with parallel spins.", "The band gap is indirect, from the zone-boundary point k = (0, 0, 0.5) to a point near k = (1.01, 0.26, −0.29). The least direct gap lies at the zone-boundary point k = (0, 0, 0.5). Here k is in the reciprocal axes of the conventional cell.", "Spin–orbit coupling changes the gap by at most a third, and on average narrows the direct gaps by under a third of the least one, so the bands are taken not to be inverted by it.", "In our tests on compounds of Rh, Ir, Pd, Pt or Au with oxygen or a halogen, so narrow a gap in r²SCAN+rVV10 was typically 45 to 65% narrower than HSE06's, which may itself be too wide."]}, "run_times": {"relaxation_and_ground_state": ["The learned potential PET-MAD, first guess at the structure, which DFT may not use (6 atoms): 11 s on 4 vCPUs (AMD EPYC).", "Our DFT code, r²SCAN+rVV10 single point, 3 runs (6 atoms): from 11 s (80 k-points) to 23 s (288 k-points) on 4 vCPUs (AMD EPYC), summing to 50 s.", "Our DFT code, r²SCAN+rVV10 relaxation, 2 runs (6 atoms): 6 s (240 k-points, 2 steps) and 12 s (120 k-points, 8 steps) on 16 vCPUs (AMD EPYC).", "Our DFT code, r²SCAN+rVV10 single point with band energies (6 atoms, 144 k-points, bands at 215 k-points): 12 s on 16 vCPUs (AMD EPYC).", "Our DFT code, r²SCAN+rVV10 single point with band energies (6 atoms, 144 k-points, bands at 22 k-points): 15 s on 4 vCPUs (AMD EPYC).", "Our DFT code, r²SCAN+rVV10+SOC single point with band energies, 2 runs (6 atoms, 80 k-points): 10 s (bands at 12 k-points) and 24 s (with a search for the band edges over many further k-points) on 16 vCPUs (Intel Xeon).", "Together these used 22 vCPU-minutes."]}}